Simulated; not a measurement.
{"material": "amorphous Ge₃₈Ga₂₉Se₃₃", "nominal_atomic_percent": {"Ga": 29.0, "Ge": 38.0, "Se": 33.0}, "how_its_cells_were_made": "A learned potential (a NEP) cooled 6 melts of about 100 atoms (starting temperature 1200 K) at 0.7 K/ps, under 0.3 GPa, and another, PET-MAD, annealed them. VASP, in r²SCAN+rVV10 without spin, then relaxed each glass's atoms and volume at 0 K. The melts were cooled under a load, which was chosen to bring six trial glasses near their measured densities. So fast a quench leaves more disorder than a real glass has, and the composition may really crystallise or unmix.", "cell": "Number 1 of 6. One cell's values scatter about the glass's.", "atoms_in_the_cell": {"Ga": 28, "Ge": 37, "Se": 32}, "structure": {"method": "A learned potential's quench, last relaxed in r²SCAN+rVV10 by our DFT code.", "cubic_cell_side_angstrom": 13.354, "positions_angstrom": {"Ga": [[6.6, 5.9, 2.43], [7.65, 7.38, 9.08], [12.66, 1.64, 2.3], [12.35, 10.97, 12.16], [0.98, 12.66, 7.37], [10.25, 10.19, 5.11], [2.19, 13.14, 0.48], [2.32, 10.03, 10.19], [7.84, 7.39, 4.9], [4.91, 10.14, 9.79], [4.29, 8.98, 1.22], [9.73, 4.25, 11.66], [5.85, 4.74, 11.8], [4.81, 8.27, 6.16], [10.22, 7.19, 0.76], [8.51, 11.72, 7.93], [8.91, 2.64, 1.43], [1.15, 7.51, 11.79], [8.61, 9.71, 11.61], [12.44, 8.78, 9.29], [10.73, 6.34, 6.98], [11.25, 0.54, 5.96], [7.88, 1.94, 4.43], [1.54, 3.36, 13.03], [2.93, 4.38, 7.95], [8.95, 2.45, 8.43], [11.15, 5.07, 3.61], [1.85, 6.65, 4.1]], "Ge": [[3.13, 0.35, 8.12], [6.55, 8.01, 1.08], [8.24, 7.58, 12.71], [3.49, 0.91, 2.16], [2.08, 10.26, 4.05], [4.35, 10.6, 3.18], [12.72, 7.02, 3.82], [12.27, 13.11, 3.86], [0.18, 5.28, 12.32], [3.28, 3.3, 1.51], [6.45, 0.37, 10.34], [0.54, 8.92, 2.58], [9.62, 2.35, 6.08], [5.59, 2.66, 10.45], [10.1, 9.68, 1.37], [6.37, 12.03, 6.77], [11.15, 3.49, 1.84], [0.35, 10.99, 9.08], [3.75, 6.41, 9.1], [0.98, 12.24, 4.95], [13.23, 4.24, 10.0], [7.78, 9.95, 2.08], [5.25, 12.9, 3.06], [3.42, 2.44, 9.31], [5.04, 12.38, 8.8], [2.53, 4.25, 3.77], [2.68, 9.38, 12.64], [6.06, 0.52, 5.2], [2.3, 0.8, 4.26], [5.36, 8.08, 8.53], [7.07, 12.35, 1.58], [6.07, 12.66, 12.54], [7.95, 9.73, 4.47], [7.95, 5.85, 11.02], [11.34, 5.12, 13.35], [5.73, 10.25, 5.24], [3.89, 1.32, 5.99]], "Se": [[0.59, 4.82, 7.81], [9.19, 6.42, 3.03], [6.8, 3.52, 8.55], [12.55, 12.54, 10.46], [9.05, 9.59, 9.22], [3.79, 6.05, 11.42], [12.95, 1.23, 7.48], [10.75, 11.66, 6.95], [0.99, 10.9, 0.44], [3.73, 13.18, 12.0], [1.66, 7.8, 9.28], [0.73, 2.67, 4.25], [8.32, 2.46, 12.54], [2.31, 7.36, 1.76], [8.89, 0.36, 2.53], [4.87, 4.95, 0.8], [11.29, 4.2, 5.9], [11.28, 6.68, 9.25], [10.04, 11.36, 12.95], [0.23, 1.21, 0.12], [11.02, 3.01, 9.97], [3.97, 3.75, 5.75], [5.61, 6.39, 4.69], [6.16, 10.32, 11.92], [12.2, 8.62, 11.81], [6.95, 3.39, 2.74], [2.37, 8.41, 5.76], [11.81, 8.21, 5.77], [8.78, 0.2, 9.62], [8.37, 6.24, 6.95], [11.58, 10.82, 3.12], [1.49, 2.37, 10.72]]}}, "density": {"method": "The volume that VASP's r²SCAN+rVV10 gave after the learned potential's quench.", "known_error": "It was about 4% under the measured density in 32 chalcogenide glasses and films.", "g_per_cm3": 5.0}, "thermal_conductivity": {"method": "Calculated by the harmonic theory of Allen and Feldman, in r²SCAN+rVV10 without spin, by our plane-wave PAW DFT code. That relaxed the cell's atoms again at its volume, to 0.003 eV/Å, and found its force constants by perturbation theory, at 420 eV and Γ. They were interpolated to 4×4×4 wavevectors. The long-ranged forces of the Born charges are left out in this cell, where the filled and empty levels at that k-point, which may be a defect's, lie within 0.5 eV, and the levels there are smeared by 0.05 eV. A mode's diffusivity sums its couplings to the others by the heat flux, and we gave that sum's delta function a Gaussian's standard deviation of 0.52 meV, which is four spacings of the lower half of the modes. The modes have Bose–Einstein statistics, and the structure is frozen at every temperature. Anharmonicity, the long free paths of sound waves, any electrons' heat and a film's interfaces are left out.", "known_error": "It usually reads low, and it failed its check on changes. For about 35 chalcogenide glasses and films at room temperature, it gave a median of about 0.75 of the measured value, and 0.6 to 1.15 for eight in ten. Most bulk selenides read about 0.7, as did Ge₂Sb₂Te₅, the best-measured film, while one laboratory's films and two Te-rich glasses mostly read high. It followed the changes among bulk Ge–Ga–Se glasses, but among like tellurides it did worse than assuming none. Other temperatures are unchecked, and many such glasses soften or crystallise below 600 K.", "at_300_k_w_per_m_k": 0.289, "along_x_y_and_z_at_300_k_w_per_m_k": [0.274, 0.308, 0.284], "by_temperature_w_per_m_k": {"100 K": 0.241, "150 K": 0.268, "200 K": 0.279, "250 K": 0.285, "300 K": 0.289, "400 K": 0.292, "500 K": 0.294, "600 K": 0.295}}, "run_times": ["r²SCAN+rVV10 relaxation, perturbation theory and Allen–Feldman sums in our DFT code (97 atoms): 967 s on 16 vCPUs (AMD EPYC)."]}